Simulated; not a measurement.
{"fragment": "cyclo[C(CC)CCC(CH)CHCH]", "formula": "C9H3", "face": "Ru(10-15)", "about": "Part of a network of reactions for the thermal atomic layer deposition of Ru on itself. The slab was cut from the crystal at rev-vdW-DF2's lattice (a = 2.711, c = 4.276 Å), and is 7.2 Å thick, with its lowest 50% of atoms held. It has narrow (0001) terraces, between steps of both close-packed sorts. In rev-vdW-DF2's tests of this slab with Cl, CO and an adatom, a finer k-mesh than the energies' moved an energy of adsorption by up to 0.01 eV (0.6%), a wider cell (where the site was the same) by 0.01 eV (0.6%), and more held layers by 0.13 eV (7.0%), where the percentages are of those energies' mean size.", "method": "Plane-wave PAW DFT. rev-vdW-DF2 made the structures and vibrations, from starts that learned potentials proposed, and r²SCAN+rVV10, optB88-vdW and RPBE are single points on those structures. optB88-vdW is close kin to rev-vdW-DF2, so their agreement shows little, and RPBE has no dispersion, so it binds large fragments too weakly. A star marks what is adsorbed. Each fragment is alone in its cell on a clean face, where a film that grows is crowded and rough. Energies are electronic, with no zero-point energy unless they say so. The slab is Ru80, with its lowest 40 atoms held, in a cell of 1.35 nm² by 22.5 Å, with a dipole correction. Its k-mesh is 2×2 shifted for structures and 3×3 for energies, which are extrapolated from a Gaussian smearing of 0.2 eV. Each energy had a search for lower electronic states. rev-vdW-DF2's also tested for a magnet, and the other methods have spin only where it found one. Free molecules and solids were relaxed in rev-vdW-DF2 too, in cells and meshes of their own, and each method has one cutoff for them and the slab. Atoms count as bonded within 1.22 times the sum of their covalent radii plus 0.1 Å, and hollows of different stacking aren't told apart. Wavenumbers are with the slab held still, so by the reduced mass the stretch of a bond to one of its atoms is too low, by up to about half where that atom is much the lighter.", "search": "The learned potential PET-MAD relaxed 112 starts, which were made by docking it at random sites. It then tried 96 changes to the lowest. Another learned potential relaxed 144 more starts. DFT relaxed 3 of the proposed structures.", "known_errors": ["Against 9 binding energies of H, O and small molecules on Ru, Rh and Ir, derived from measurements, the mean absolute error was 0.33 eV (29% of the mean size) in rev-vdW-DF2, 0.49 (43%) in r²SCAN+rVV10, 0.33 (29%) in optB88-vdW and 0.29 (25%) in RPBE. In rev-vdW-DF2, all of them were too strong. RPBE's error is mostly that of NH₃ and two alkanes, which it binds too weakly or not at all. In rev-vdW-DF2, 7 differences between them of over 0.2 eV (0.61 on average) were 25% off, and 100% had the right sign. So rev-vdW-DF2 missed our pass mark (0.2 eV and 25%, with differences under 50% off and 85% right in sign). Trends between faces are barely tested. No measured case had a halogen, a precursor or a large ligand, or was on Mo or a compound.", "A random 75 early fragments were searched again, about three times as hard and from another seed. In rev-vdW-DF2 that found a state over 0.1 eV lower (3% of a mean formation energy) in 6 of them, by at most 0.8 eV. The larger ones among them had had about 50 to 65 starts on PET-MAD, where later ones have 112."], "first_starts_that_became_something_else_on_PET-MAD": {"cyclo[C(CC)CCC(CH)CCH]* + H*": 5, "cyclo[C(CC)CCCCHCHCH]*": 2, "[C]1[C][C]2[C]3[C][C]([CH]1)[CH][CH]23*": 1, "[C][C][C]1[C][C]2[CH][C]2[CH][CH]1*": 1, "others": 5}, "formation_energy_eV": {"reaction": "9 CH4(g) → cyclo[C(CC)CCC(CH)CHCH]* + 16.5 H2(g)", "rev-vdW-DF2": 8.96, "r²SCAN+rVV10": 10.08, "optB88-vdW": 9.29, "RPBE": 12.4, "range": "3.44 eV, 34% of their mean size (1.12 eV without RPBE)", "signs": "agree"}, "in_rev-vdW-DF2": {"bonded": "C to 3 Ru; C to 2 Ru (×4); C to 1 Ru (×2)", "bonds_to_the_slab_Å": {"C1–Ru(s)": [2.02, 2.04, 2.12], "C2–Ru(s)": [2.05, 2.28], "C4–Ru(s)": [2.02, 2.3], "C5–Ru(s)": [2.1, 2.15], "C7–Ru(s)": [2.03, 2.18], "C9–Ru(s)": [2.2], "C11–Ru(s)": [2.44]}, "own_bonds_Å": {"C1–C2": 1.41, "C2–C3": 1.46, "C3–C4": 1.46, "C4–C5": 1.42, "C5–C6": 1.44, "C6–C7": 1.48, "C6–C9": 1.45, "C3–C11": 1.44, "C9–C11": 1.44}, "bader_charge_e": -1.74, "bader_charges_e": {"C1": -0.47, "C2": -0.3, "C3": -0.0, "C4": -0.28, "C5": -0.27, "C6": -0.03, "C7": -0.33, "C9": -0.13, "C11": -0.12}, "work_function_eV": {"clean": 4.87, "with_it": 4.57}, "d_band_centre_of_the_bonded_atoms_when_clean_eV": -1.47, "largest_move_of_a_slab_atom_Å": 0.15, "wavenumbers_cm-1": "152 223 253 275 308 357 413 444 451 461 477 498 527 571 597 626 630 650 729 763 813 828 981 1025 1040 1053 1155 1186 1232 1270 1285 1367 1371 2988 3059 3071", "poses_and_their_eV_above_it_on_the_structures_mesh": [["C to 3 Ru; C to 2 Ru (×4); C to 1 Ru (×2)", 0.0], ["C to 3 Ru; C to 2 Ru (×4); C to 1 Ru (×4)", 0.29], ["C to 4 Ru; C to 2 Ru (×4); C to 1 Ru (×2)", 0.4]], "structure_Å": "C1 0.00 0.00 0.03; C2 0.77 1.01 0.65; C3 0.42 2.36 1.09; C4 -0.72 3.05 0.50; C5 -0.84 4.47 0.53; C6 0.20 5.29 1.09; C7 0.17 6.72 0.75; H8 -0.29 7.43 1.45; C9 1.23 4.61 1.86; H10 1.85 5.19 2.55; C11 1.35 3.17 1.82; H12 2.08 2.69 2.48; Ru(s) 0.23 1.42 -1.53; Ru(s) 0.54 -1.30 -1.45; Ru(s) -1.90 -0.21 -0.64; Ru(s) 2.56 1.64 -0.10; Ru(s) -0.09 4.10 -1.45; Ru(s) -2.23 2.49 -0.71; Ru(s) -2.43 5.18 -0.65; Ru(s) -0.38 6.84 -1.36; Ru(s) 1.96 7.07 -0.16; Ru(s) 2.30 4.41 -0.06"}, "run_times": ["a search for a fragment's poses with the learned potential PET-MAD (92 atoms): 788 s on 16 vCPUs (AMD EPYC).", "relaxations with a learned potential, and not DFT (92 atoms): 14 s on one shared H100.", "rev-vdW-DF2 relaxation of a slab, 4 runs (80 to 92 atoms): 45 to 390 s each on 16 vCPUs (AMD EPYC, Intel Xeon).", "rev-vdW-DF2 single point on a slab, with a search for lower electronic states, 3 runs (80 to 92 atoms): 29 to 409 s each on 16 vCPUs (AMD EPYC).", "r²SCAN+rVV10 single point on a slab, with a search for lower electronic states, 2 runs (80 to 92 atoms): 156 to 316 s each on 16 vCPUs (AMD EPYC).", "optB88-vdW single point on a slab, with a search for lower electronic states, 2 runs (80 to 92 atoms): 54 to 127 s each on 16 vCPUs (AMD EPYC, Intel Xeon).", "RPBE single point on a slab, with a search for lower electronic states, 2 runs (80 to 92 atoms): 37 to 50 s each on 16 vCPUs (AMD EPYC).", "rev-vdW-DF2 force constants of an adsorbate by finite differences in the DFT code, 2 runs (92 atoms): 2,586 to 2,756 s each on 16 vCPUs (Intel Xeon)."]}